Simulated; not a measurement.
{"formula": "Sr2Ca3LaTe6", "space_group": "C2/m", "property": "relaxed structure and formation energy", "method": {"name": "r²SCAN+rVV10", "program": "dft"}, "notes": ["A learned potential took the relaxation's first steps, and DFT finished it. No distortion of lower symmetry was looked for, except any that an order of spins or orbitals brings, so the crystal may be unstable against one.", "The values with spin–orbit coupling rest on a further run, with no atom moved. All the others leave it out.", "The hull is built from a list of measured and predicted phases of these elements, in the same method. Most of those were relaxed by a learned potential and then loosely by DFT, which in a few left the potential's cell as it was.", "The states at the Fermi level are averaged over about 0.1 eV.", "A label such as Ca1 counts that element's sites, in the structure's order.", "Our list of phases has no other structure of this formula, so none was compared."], "values": {"formation_energy_eV_per_atom": -1.922, "energy_above_hull_meV_per_atom": 29, "cohesive_energy_eV_per_atom": 4.4, "band_gap_eV": 0.0, "states_at_fermi_level_per_eV_per_atom": 0.25, "unenhanced_sommerfeld_coefficient_mJ_per_K2_per_mol_of_atoms": 0.58, "density_g_per_cm3": 4.93, "volume_Å3_per_atom": 33.71, "magnetic_order": "none", "formation_energy_with_spin_orbit_eV_per_atom": -1.914, "band_gap_with_spin_orbit_eV": 0.0, "states_at_fermi_level_with_spin_orbit_per_eV_per_atom": 0.25, "dimensions_of_bonding": 3, "is_polar": false, "nearest_neighbours_Å": {"Ca–Te": 3.17, "La–Te": 3.25, "Sr–Te": 3.28}, "neighbours": {"Sr": "6 Te (2 at 3.28 and 4 at 3.29 Å) [SrTe₆ octahedron]", "Ca1 and Ca2": "6 Te at 3.17 to 3.21 Å [CaTe₆ octahedron]", "La": "6 Te (2 at 3.25 and 4 at 3.26 Å) [LaTe₆ octahedron]", "Te1": "3 Ca at 3.17 Å and 3 Sr (2 at 3.28 and 1 at 3.29 Å)", "Te2": "3 Ca (2 at 3.18 and 1 at 3.21 Å), 1 La at 3.25 Å and 2 Sr at 3.29 Å", "Te3": "3 Ca (1 at 3.19 and 2 at 3.20 Å), 2 La at 3.26 Å and 1 Sr at 3.29 Å"}, "lowest_mixture_of_other_formulas": [{"formula": "CaTe", "space_group": "Fm-3m", "share_of_atoms": 0.5, "formation_energy_eV_per_atom": -1.927, "structure_is_from": "the Materials Project"}, {"formula": "SrTe", "space_group": "Fm-3m", "share_of_atoms": 0.333, "formation_energy_eV_per_atom": -2.04, "structure_is_from": "the Materials Project"}, {"formula": "LaTe", "space_group": "Fm-3m", "share_of_atoms": 0.167, "formation_energy_eV_per_atom": -1.842, "structure_is_from": "the Materials Project"}], "energy_above_that_mixture_meV_per_atom": 29}, "structure": {"cell": {"a": 19.916, "b": 4.553, "c": 9.162, "beta": 103.16}, "sites": [["Sr", "4i", 0.333, 0, 0.1651], ["Ca", "2a", 0, 0, 0], ["Ca", "4i", 0.333, 0, 0.6669], ["La", "2c", 0, 0, 0.5], ["Te", "4i", 0.1634, 0, 0.0914], ["Te", "4i", 0.1677, 0, 0.5754], ["Te", "4i", 0.4972, 0, 0.7534]], "relaxed_in": "r²SCAN+rVV10", "before_relaxation": {"source": "a calculated one from the Alexandria database", "space_group": "C2/m", "cell": {"a": 20.055, "b": 4.59, "c": 9.223, "beta": 103.14}, "sites": [["Sr", "4i", 0.3331, 0, 0.1654], ["Ca", "2a", 0, 0, 0], ["Ca", "4i", 0.3329, 0, 0.6671], ["La", "2c", 0, 0, 0.5], ["Te", "4i", 0.1633, 0, 0.0912], ["Te", "4i", 0.1672, 0, 0.5748], ["Te", "4i", 0.4971, 0, 0.752]]}}, "notes_on_the_results": {"notes": ["Through its 6 Te, Sr shares edges with 4 Sr, 6 Ca and 2 La, and corners with 6 Ca. Through its 6 Te, Ca1 shares edges with 4 Sr, 6 Ca and 2 La, and corners with 2 Sr and 4 La. Through its 6 Te, Ca2 shares edges with 4 Sr, 6 Ca and 2 La, and corners with 5 Sr and 1 La. Through its 6 Te, La shares edges with 4 Sr, 6 Ca and 2 La, and corners with 6 Ca.", "The formation energy is relative to fcc Sr (ferromagnetic in r²SCAN+rVV10, unlike the real metal; the moments lower that metal by about 8 meV per Sr atom), fcc Ca, double hcp La and trigonal Te.", "No lower state came from starting with parallel spins.", "Its Fermi level lies about 0.7 eV above a gap of about 1.5 eV, with 1 electron between them for every 12 atoms."], "on_the_method": {"known_error": "On compounds with a large volume per atom in our tests, it missed measured formation enthalpies by 0.06 eV per atom and volumes by 1.7% on average. Its competing phases and elements may have used any of our builds. Put on one zero, their energies agreed within 0.13 meV per atom in nine of ten, but about one magnetic run in fifty ended in another state."}}, "run_times": {"relaxation_and_ground_state": ["The learned potential PET-MAD, first guess at the structure, which DFT may not use (12 atoms): 14 s on 4 vCPUs (AMD EPYC).", "r²SCAN+rVV10 single point (12 atoms, 25 k-points, spin-polarised): 17 s on 4 vCPUs (AMD EPYC).", "r²SCAN+rVV10 single point, 4 runs (12 atoms): from 9 s (96 k-points, light settings) to 17 s (240 k-points) on 16 vCPUs (AMD EPYC), summing to 50 s.", "r²SCAN+rVV10 relaxation (12 atoms, 96 k-points, 5 steps): 18 s on 16 vCPUs (AMD EPYC).", "r²SCAN+rVV10 single point with band energies (12 atoms, 135 k-points, bands at 196 k-points): 29 s on 16 vCPUs (AMD EPYC).", "r²SCAN+rVV10 single point with density of states (12 atoms, 64 k-points, 512-point k-mesh for the density of states): 17 s on 16 vCPUs (AMD EPYC).", "r²SCAN+rVV10+SOC single point with density of states (12 atoms, 64 k-points, 512-point k-mesh for the density of states): 96 s on 16 vCPUs (AMD EPYC).", "Together these used 58 vCPU-minutes."]}}